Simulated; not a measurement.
{"formula": "C3H11Br3InNSi", "space_group": "P2_1/c", "property": "effective masses", "method": {"name": "r²SCAN+rVV10 without spin–orbit coupling or phonons, as the bare bands' conductivity masses, averaged over each edge's carriers at 300 K", "program": "The DFT code and BoltzTraP2 26.3.1"}, "notes": ["A carrier's mass is the harmonic mean over directions.", "The distance to the next band is the least at one k-point, among the states within 0.1 eV of the edge.", "A density-of-states mass gives the effective density of states at 300 K, and can lie under the conductivity mass where a band isn't parabolic.", "Spin–orbit coupling on its heavy atoms can change the masses markedly.", "Coordinates of k are in the reciprocal axes of the conventional cell.", "The remaining notes are on the crystal's structure and ground state.", "In a crystal of molecules, the gap in r²SCAN+rVV10 was typically 35 to 45% narrower than by G₀W₀ in our tests."], "caution": "Some of these results are doubtful; see the notes after them.", "values": {"electron_mass_mₑ": 0.8, "electron_masses_by_direction_mₑ": {"along b": 0.68, "at 19° from c": 0.85, "at 19° from the normal to the bc plane": 0.9}, "electron_density_of_states_mass_mₑ": 0.75, "effective_density_of_conduction_states_at_300_K_per_cm3": 1.6e+19, "conduction_bottom_at": "Γ", "distance_to_the_next_conduction_band_eV": 0.29, "hole_mass_mₑ": 12, "hole_masses_by_direction_mₑ": {"along b": 8.4, "at 5° from [10−1]": 9.6, "at 24° from the normal to the bc plane": 46}, "hole_density_of_states_mass_mₑ": 9.5, "effective_density_of_valence_states_at_300_K_per_cm3": 7.3e+20, "valence_top_at": "zone-boundary point k = (0.5, 0, 0)", "distance_to_the_next_valence_band_eV": 0.0}, "structure": {"cell": {"a": 9.003, "b": 10.311, "c": 12.691, "beta": 106.68}, "sites": [["N", "4e", 0.1628, 0.244, 0.218], ["H", "4e", 0.0945, 0.2388, 0.138], ["H", "4e", 0.1641, 0.1513, 0.2478], ["H", "4e", 0.2624, 0.0537, 0.5691], ["H", "4e", 0.3046, -0.024, 0.6985], ["H", "4e", 0.3411, 0.1601, 0.0522], ["H", "4e", 0.4087, 0.063, 0.1704], ["H", "4e", 0.4573, 0.1275, 0.9094], ["H", "4e", 0.3979, 0.7134, 0.6303], ["H", "4e", 0.4564, 0.0216, 0.6438], ["H", "4e", 0.4572, 0.2006, 0.4084], ["H", "4e", 0.4639, 0.673, 0.3667], ["In", "4e", 0.023, 0.149, 0.8049], ["Si", "4e", 0.3601, 0.2118, 0.7188], ["C", "4e", 0.3435, 0.0509, 0.6517], ["C", "4e", 0.4171, 0.1592, 0.1364], ["C", "4e", 0.4788, 0.2128, 0.865], ["Br", "4e", 0.0232, 0.6858, 0.0632], ["Br", "4e", 0.165, 0.5476, 0.3969], ["Br", "4e", 0.2268, 0.5807, 0.8316]], "relaxed_in": "r²SCAN+rVV10", "starting_structure": "a calculated one from the Materials Project"}, "ground_state": {"method": "r²SCAN+rVV10", "program": "dft", "energy_above_hull_meV_per_atom": 51, "magnetic_order": "none"}, "notes_on_the_results": {"notes": ["The valence band comes within 0.02 eV of its top at Γ too."], "on_the_method": {"known_error": "We have no test on crystals of molecules or on bands as narrow as its holes', whose masses depend strongly on the functional, and whose real carriers often hop as small polarons."}}, "run_times": {"this_property": ["r²SCAN+rVV10 single point with band energies, 7 runs (80 atoms, 12 k-points): from 14 s (bands at 1 k-point) to 2.7 min (bands at 320 k-points) on 16 vCPUs, summing to 8.6 min.", "BoltzTraP2, band interpolation and Boltzmann transport (80 atoms, 17 bands, 307 irreducible k-points): 12 s on 4 vCPUs (AMD EPYC).", "Together these used 2.3 vCPU-hours."]}}